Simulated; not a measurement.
{"formula": "C6H4N2O7", "space_group": "P2_1", "property": "relaxed structure and formation energy", "method": {"name": "r²SCAN+rVV10", "program": "dft", "known_error": "On molecular and organic crystals with hydrogen in our tests, none with a Hubbard U, it put 14 formation energies 0.1 eV per atom below their measured enthalpies, and made volumes 5% too small, on average. Its competing phases and elements may have used any of our builds. Put on one zero, their energies agreed within 0.13 meV per atom in nine of ten, but about one magnetic run in fifty ended in another state."}, "notes": ["The hull is built from a list of measured and predicted phases of these elements, in the same method. Most of those were relaxed by a learned potential and then loosely by DFT, which in a few left the potential's cell as it was.", "The formation energy leaves out zero-point energy, which matters with so much hydrogen.", "The cohesive energy is relative to free atoms, and not to free molecules.", "An organic compound can lie far above the hull and still keep, since its bonds change only over high barriers.", "The groups are judged by their atoms' distances, and leave out bonds to metals.", "A label such as C1 counts that element's sites, in the structure's order.", "The formation energy is relative to graphite, H₂ molecules, O₂ molecules and N₂ molecules.", "Our list of phases has no other structure of this formula, so none was compared.", "In a crystal of molecules, the gap in r²SCAN+rVV10 was typically 35 to 45% narrower than by G₀W₀ in our tests."], "structure": {"cell": {"a": 6.384, "b": 4.774, "c": 11.51, "beta": 92.25}, "sites": [["C", "2a", 0.0629, 0, 0.3616], ["C", "2a", 0.0872, 0.3757, 0.2128], ["C", "2a", 0.115, 0.7987, 0.8305], ["C", "2a", 0.1346, 0.433, 0.6822], ["C", "2a", 0.1761, 0.2243, 0.3102], ["C", "2a", 0.2229, 0.5714, 0.7781], ["H", "2a", 0.2211, 0.2643, 0.6436], ["H", "2a", 0.2843, 0.9129, 0.4694], ["H", "2a", 0.3284, 0.595, 0.2084], ["H", "2a", 0.4441, 0.5915, 0.8901], ["O", "2a", 0.1291, 0.1485, 0.9684], ["O", "2a", 0.1404, 0.8474, 0.4491], ["O", "2a", 0.19, 0.5791, 0.1647], ["O", "2a", 0.3866, 0.8574, 0.9645], ["O", "2a", 0.408, 0.4828, 0.8174], ["O", "2a", 0.456, 0.1627, 0.4383], ["O", "2a", 0.4738, 0.4967, 0.3131], ["N", "2a", 0.2115, 0.9443, 0.926], ["N", "2a", 0.3746, 0.2967, 0.3554]], "relaxed_in": "r²SCAN+rVV10", "before_relaxation": {"source": "a measured one from the Crystallography Open Database", "space_group": "P2_1", "cell": {"a": 6.402, "b": 4.837, "c": 11.798, "beta": 93.25}, "sites": [["C", "2a", 0.0615, 0, 0.3603], ["C", "2a", 0.0858, 0.3634, 0.2136], ["C", "2a", 0.1151, 0.7852, 0.8307], ["C", "2a", 0.1344, 0.4321, 0.6845], ["C", "2a", 0.1735, 0.2188, 0.31], ["C", "2a", 0.2228, 0.5648, 0.7793], ["H", "2a", 0.209, 0.28, 0.6512], ["H", "2a", 0.254, 0.902, 0.4684], ["H", "2a", 0.306, 0.589, 0.1999], ["H", "2a", 0.442, 0.544, 0.8769], ["O", "2a", 0.1301, 0.1284, 0.9673], ["O", "2a", 0.1364, 0.8499, 0.448], ["O", "2a", 0.1864, 0.5652, 0.1646], ["O", "2a", 0.3822, 0.8365, 0.9677], ["O", "2a", 0.41, 0.4729, 0.8173], ["O", "2a", 0.453, 0.1674, 0.4391], ["O", "2a", 0.4726, 0.4893, 0.3149], ["N", "2a", 0.2115, 0.9263, 0.9273], ["N", "2a", 0.3742, 0.2949, 0.3566]]}}, "values": {"formation_energy_eV_per_atom": -0.416, "energy_above_hull_meV_per_atom": 500, "cohesive_energy_eV_per_atom": 4.9, "band_gap_eV": 2.32, "gap_is_direct": true, "least_direct_gap_eV": 2.32, "density_g_per_cm3": 2.05, "volume_Å3_per_atom": 9.22, "magnetic_order": "none", "covalent_groups_of_non_metals_per_formula_unit": {"C6H4N2O7": 1}, "dimensions_of_bonding": 0, "is_polar": true, "nearest_neighbours_Å": {"H–O": 0.99, "C–H": 1.08, "O–N": 1.22, "C–O": 1.31, "C–N": 1.39}, "neighbours": {"C1, C2 and C6": "1 O at 1.31 to 1.32 Å and 2 C at 1.38 to 1.43 Å", "C3 and C5": "2 C at 1.41 to 1.43 Å and 1 N at 1.39 to 1.42 Å", "C4": "1 H at 1.08 Å and 2 C at 1.38 and 1.39 Å (C–C–C 121°)", "H1": "1 C at 1.08 Å", "H2, H3 and H4": "1 O at 0.99 to 1.00 Å, facing 1 O at 1.56 to 1.67 Å (O–H···O 142 to 148°)", "O1, O4, O6 and O7": "1 N at 1.22 to 1.26 Å", "O2, O3 and O5": "1 H at 0.99 to 1.00 Å and 1 C at 1.31 to 1.32 Å", "N1 and N2": "2 O at 1.22 to 1.26 Å (119 to 121° apart) and 1 C at 1.39 to 1.42 Å"}, "lowest_mixture_of_other_formulas": [{"formula": "CO2", "space_group": "Pa-3", "share_of_atoms": 0.316, "formation_energy_eV_per_atom": -1.384, "structure_is_from": "the Materials Project"}, {"formula": "C3H3O3N3", "space_group": "C2/c", "share_of_atoms": 0.316, "formation_energy_eV_per_atom": -0.711, "structure_is_from": "the Materials Project"}, {"formula": "NH4HCO3", "space_group": "Pccn", "share_of_atoms": 0.263, "formation_energy_eV_per_atom": -0.965, "structure_is_from": "the Materials Project"}, {"formula": "C", "share_of_atoms": 0.105}], "energy_above_that_mixture_meV_per_atom": 500}, "measured": ["Measured at 153 K: a = 6.402 Å, b = 4.837 Å, c = 11.798 Å and β = 93.25° (Zeitschrift für Kristallographie - New Crystal Structures 223, 369, 2008; COD 8102314). The relaxed volume is 3.9% smaller. In the measured cell, the relaxed fractional coordinates put every atom but H within 0.08 Å of its measured place, and every H within 0.25 Å. A measured place of H is often rough, above all where it was found with X-rays, which hardly see H and put it too near the atom that it is bonded to.", "Measured: volume 9.60 Å³/atom (153 K, diffraction)."], "notes_on_the_results": {"notes": ["DFT reaches this structure both by itself and after a learned potential has taken the relaxation's first steps. No distortion of lower symmetry was looked for, except any that an order of spins or orbitals brings, so the crystal may be unstable against one.", "The strongest bonds, judged by their lengths, form separate C₆H₄O₇N₂ groups, and the shortest contact between those is H–O at 2.25 Å. Between atoms other than H it is O–O at 2.82 Å.", "The relaxed crystal is itself among the listed phases, and the Materials Project or the COD lists a sample in its space group.", "No moments survive from a start with parallel spins.", "The band gap is direct, at a point near k = (0, 0.43, 0.44). The valence bands are as high at the zone-boundary point k = (0, 0.5, 0), to within 0.01 eV. The conduction bands are as low at a point near k = (0, 0.27, 0.46), to within 0.01 eV. Here k is in the reciprocal axes of the conventional cell."]}, "run_times": {"relaxation_and_ground_state": ["The learned potential PET-MAD, first guess at the structure, which DFT may not use (38 atoms): 36 s on 4 vCPUs (AMD EPYC).", "r²SCAN+rVV10 single point, 2 runs (38 atoms, 24 k-points, spin-polarised): 11 to 17 s each on 16 vCPUs (AMD EPYC).", "r²SCAN+rVV10 relaxation, 4 runs (38 atoms): from 8 s (18 k-points, 6 steps) to 30 s (24 k-points, 11 steps) on 16 vCPUs (AMD EPYC), summing to 72 s.", "r²SCAN+rVV10 single point with band energies, 2 runs (38 atoms, 24 k-points): 12 s (bands at 37 k-points) and 25 s (bands at 86 k-points) on 16 vCPUs (AMD EPYC).", "Together these used 39 vCPU-minutes."]}}